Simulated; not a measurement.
{"formula": "GaAlSb2", "space_group": "P-4m2", "property": "Bader charges", "method": {"name": "r²SCAN+rVV10, with Bader's analysis of the density", "program": "our DFT code", "known_error": "In our tests on over 100 crystals, our DFT code's and VASP's mean charges of an element differed by 0.01 e in the median, and by about 0.3 e at most, in perchlorates, where our DFT code's match a calculation with all the electrons."}, "notes": ["A Bader charge is not an oxidation state: in a salt it's usually smaller, and in an alloy it also counts how the atoms share the space.", "Our own script averages the atoms' charges, and gives any maximum of the density on a bond between two like atoms of a non-metal or metalloid to those atoms.", "The values leave out spin–orbit coupling.", "The remaining notes are on the crystal's structure and ground state.", "Without spin–orbit coupling, a narrow gap in r²SCAN+rVV10 of a compound of Sb, Te, Hg or Tl can be too wide as well as too narrow.", "With spin–orbit coupling a gap in r²SCAN+rVV10 is usually too narrow, so it needn't be nearer the real one than the gap without."], "structure": {"cell": {"a": 4.338, "c": 6.129}, "sites": [["Ga", "1a", 0, 0, 0], ["Al", "1c", 0.5, 0.5, 0.5], ["Sb", "2g", 0, 0.5, 0.2487]], "relaxed_in": "r²SCAN+rVV10", "starting_structure": "a calculated one from the Open Quantum Materials Database"}, "values": {"mean_charges_e": {"Ga": 0.39, "Al": 1.81, "Sb": -1.1}, "mean_basin_volumes_Å3": {"Ga": 20.6, "Al": 10.1, "Sb": 42.3}}, "ground_state": {"method": "r²SCAN+rVV10", "program": "our DFT code", "energy_above_hull_meV_per_atom": 4, "magnetic_order": "none"}, "run_times": {"this_property": ["Our DFT code, r²SCAN+rVV10 single point with Bader charges (4 atoms, 360 k-points): 11 s on 4 vCPUs (AMD EPYC)."]}}